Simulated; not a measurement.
{"material": "Pa-3 CoS₂(100) on I4₁/amd YSi₂(001)", "family": "joints between two conductors", "design": {"substrate": "YSi2", "film": "CoS2", "fit": 1}, "method": "One abrupt interface between two stoichiometric slabs in vacuum, at 0 K, with the film strained to the substrate. Indices are on the axes of each space group's standard setting. Each crystal was relaxed beforehand in r²SCAN+rVV10 in VASP. The learned potential PET-MAD ranked its faces and endings, and with D3 chose the arrangement, and but for magnetic metals and some other magnets set the film's thinning and inner displacements and each slab's far face, which DFT holds as they are. r²SCAN+rVV10 in our DFT code (PAW, 480 eV, dipole correction) relaxed up to 6 Å on each side of the interface, and the same atoms of each slab alone, for up to three pairs of endings. The values are those of the pair with the highest work of separation less the cost of its two cuts, which is the potential's less what the bare slabs gain in DFT.", "check_against_measurements": {"summary": "The works were compared with published values for 30 pairs. The 6 pairs of solid elements, whose values rest on estimated surface energies, were 0.27 J/m² off (root mean square), but the 24 of a metal on a carbide, nitride or boride, mostly measured as liquid drops and then raised by 28% (the median by which the solid metals' calculated surface energies exceed their liquids' measured surface tensions), were 1.3 J/m² too high on average, and their differences hardly beat predicting none (1.15 against 1.26 J/m²). The work functions of 41 faces, nearly all of elements, were 0.31 eV off, and 0.11 eV too low on average. Works between other compounds, and the distance, are unchecked. About a fifth of the library was added after this comparison: most of its magnets, ordered alloys and semimetals, every crystal of over 24 atoms, and those with Pr, Nd or a noble gas.", "properties": {"work of separation": {"bar": "missed, with an error in a change of 1.18 J/m², against a bar of 0.45 and 1.44 for predicting no change", "least_change_taken_as_resolved": "1.45 J/m²"}, "contact potential": {"bar": "missed, with an error in a change of 0.41 eV, against a bar of 0.30 and 0.82 for predicting no change", "least_change_taken_as_resolved": "0.45 eV"}}}, "warnings": ["r²SCAN often makes a magnetic metal's moments too large, as it may CoS₂'s.", "Nothing tests how far the two crystals would react in time, or whether this interface could be grown. Other faces, endings or oxygen contents can give very different values."], "substrate": {"formula": "YSi2", "space_group": "I4_1/amd", "lattice_lengths_A": [3.953, 3.953, 14.593], "face": "(001)", "cells_in_the_ending": 1, "outer_planes_before_relaxing": "Si, Y at 1.2 Å, Si at 2.4 Å", "on_the_relaxed_bare_face": "each element's outermost atom lies at a depth of 0.0 Å for Si and 1.1 Å for Y", "bare_work_function_eV": 4.53}, "film": {"formula": "CoS2", "space_group": "Pa-3", "lattice_lengths_A": [5.504, 5.504, 5.504], "face": "(100)", "cells_in_the_ending": 1, "outer_planes_before_relaxing": "S₂, Co₂ at 0.6 Å, S₂ at 1.2 Å, S₂ at 2.8 Å", "on_the_relaxed_bare_face": "each element's outermost atom lies at a depth of 0.0 Å for S and 0.7 Å for Co", "note": "The lattice lengths are the unstrained crystal's, and the bare levels the strained film's.", "bare_work_function_eV": 4.88}, "fit": "1 cell of CoS₂(100) on 2 of YSi₂(001), with [001] along [1-10], in 31.2 Å² and 54 atoms; the film is strained by +1.6% and +1.6% in the plane and −1.7% along its normal", "values": {"work_of_separation_J_per_m2": 1.33, "shortest_distance_across_A": 2.34, "contact_potential_eV": 0.35}, "standard_errors": {}, "definitions": {"work_of_separation_J_per_m2": "The energy to part the interface into two relaxed slabs, with the film still strained.", "shortest_distance_across_A": "The shortest distance between an atom of the substrate and one of the film.", "contact_potential_eV": "The film's work function less the substrate's, on the bare faces that join."}, "search": ["the learned potential PET-MAD, with D3's dispersion, relaxed 32 placings, and has a work of separation of 1.45 J/m² for this one", "YSi₂ ends, before relaxing and in one cell of its face, in Si, Y at 1.2 Å, Si at 2.4 Å", "CoS₂ ends, before relaxing and in one cell of its face, in S₂, Co₂ at 0.6 Å, S₂ at 1.2 Å, S₂ at 2.8 Å", "the potential has no spin, and was given Ni in place of Co", "in the search, magnetic CoS₂ kept its bulk's structure throughout"], "other_endings": [], "bonding": "shortest distance across 2.34 Å (Co–Si, the film's atom first); contacts within 1.17 times their covalent radii and 0.7 Å of both atoms' shortest: Co–Si 6.4 per nm² at 2.34 Å, S–Y 6.4 per nm² at 2.84 Å", "magnetism": ["bulk CoS₂ is ferromagnetic, with 1.0 µB on Co and 1.0 µB for each formula unit, which came lowest from 6 collinear starts in VASP's r²SCAN before it was relaxed, by 59 meV for each magnetic atom; longer and non-collinear orders weren't tried, and the real crystal's may differ", "in our DFT code's spheres, which differ from VASP's, its magnetic atoms nearest the interface have 0.8 µB on Co, against 1.1 µB on Co at the bare face; inside the slab they have 1.0 µB on Co", "with spins started as in the bulk, the joined cell has 9.8 µB, and its parts 10.0"], "moments_of_the_structures_atoms_bohr_magnetons": [0.01, 0.0, 0.0, 0.0, 0.0, 0.0, 0.01, -0.0, 0.01, 0.01, 0.0, -0.01, 0.01, 0.0, 0.0, 0.01, 0.0, 0.0, 0.01, 0.0, 0.01, 0.01, 0.0, -0.01, -0.05, -0.05, 1.14, 1.14, -0.05, -0.05, 0.01, 0.01, 0.96, 0.96, -0.02, -0.02, -0.02, -0.02, 1.03, 1.03, -0.01, -0.01, -0.02, -0.02, 1.07, 1.06, -0.0, -0.0, -0.03, -0.03, 0.84, 0.84, -0.02, -0.02], "structure": {"cell_A": [[3.953, 3.953, 0.0], [-3.953, 3.953, 0.0], [0.0, 0.0, 40.32]], "symbols": "Si Y Si Si Y Si Si Y Si Si Y Si Si Y Si Si Y Si Si Y Si Si Y Si S S Co Co S S S S Co Co S S S S Co Co S S S S Co Co S S S S Co Co S S", "substrate_atoms": 24, "positions_from_the_learned_potential_A": [[-1.97, 3.95, 6.82], [0.0, 1.97, 7.92], [-1.97, 3.95, 9.11], [-1.97, 5.93, 10.36], [-0.0, 7.9, 11.55], [1.98, 1.98, 12.67], [0.0, 1.98, 13.92], [-1.98, 3.95, 15.05], [-0.0, 1.97, 16.25], [-3.93, 3.94, 17.53], [1.96, 2.03, 18.7], [-3.79, 3.95, 19.84], [1.98, 3.95, 6.82], [0.0, 5.93, 7.92], [1.98, 3.95, 9.11], [-1.97, 1.97, 10.36], [-0.0, 3.95, 11.55], [-1.98, 1.98, 12.67], [0.0, 5.93, 13.92], [1.98, 3.95, 15.06], [-0.0, 5.93, 16.24], [-0.01, 3.95, 17.53], [-1.93, 1.94, 18.71], [-0.01, 4.09, 19.84], [-2.3, 4.73, 33.5], [0.78, 5.6, 33.5], [-0.33, 3.62, 32.91], [-0.33, 7.57, 32.91], [1.65, 2.51, 32.31], [-1.44, 1.64, 32.31], [-3.41, 3.62, 30.79], [-0.33, 4.49, 30.79], [1.65, 5.6, 30.2], [-2.3, 5.6, 30.2], [2.76, 3.62, 29.61], [-0.33, 2.75, 29.61], [-2.3, 4.73, 28.09], [0.78, 5.6, 28.09], [-0.33, 3.62, 27.5], [-0.33, 7.57, 27.5], [1.65, 2.51, 26.9], [-1.44, 1.64, 26.9], [-3.41, 3.62, 25.38], [-0.33, 4.49, 25.38], [1.65, 5.6, 24.79], [-2.3, 5.6, 24.79], [2.76, 3.62, 24.2], [-0.33, 2.75, 24.2], [-2.3, 4.73, 22.68], [0.78, 5.6, 22.68], [-0.33, 3.62, 22.09], [-0.33, 7.57, 22.09], [1.65, 2.51, 21.49], [-1.44, 1.64, 21.49]], "relaxed_positions_A": [[-1.97, 3.95, 6.82], [0.0, 1.97, 7.92], [-1.97, 3.95, 9.11], [-1.97, 5.93, 10.36], [0.0, 7.9, 11.55], [1.98, 1.98, 12.67], [0.0, 1.98, 13.92], [-1.97, 3.95, 15.06], [0.01, 1.96, 16.27], [-3.94, 3.94, 17.55], [1.98, 2.03, 18.66], [-3.75, 3.97, 19.83], [1.98, 3.95, 6.82], [0.0, 5.93, 7.92], [1.98, 3.95, 9.11], [-1.97, 1.97, 10.36], [0.0, 3.95, 11.55], [-1.98, 1.98, 12.67], [0.0, 5.93, 13.92], [1.98, 3.95, 15.08], [0.01, 5.92, 16.26], [-0.0, 3.95, 17.54], [-1.91, 1.97, 18.66], [0.02, 4.15, 19.83], [-2.31, 4.72, 33.51], [0.77, 5.59, 33.51], [-0.34, 3.61, 32.92], [-0.34, 7.56, 32.92], [1.64, 2.5, 32.32], [-1.45, 1.63, 32.32], [-3.42, 3.61, 30.8], [-0.34, 4.48, 30.8], [1.64, 5.59, 30.21], [-2.31, 5.59, 30.21], [2.75, 3.61, 29.62], [-0.34, 2.74, 29.62], [-2.31, 4.72, 28.1], [0.77, 5.59, 28.1], [-0.34, 3.61, 27.51], [-0.34, 7.56, 27.51], [1.64, 2.5, 26.91], [-1.45, 1.63, 26.91], [-3.43, 3.61, 25.38], [-0.34, 4.47, 25.38], [1.63, 5.59, 24.77], [-2.31, 5.58, 24.77], [2.74, 3.62, 24.19], [-0.33, 2.74, 24.2], [-2.29, 4.68, 22.63], [0.72, 5.61, 22.63], [-0.32, 3.57, 22.07], [-0.38, 7.58, 22.07], [1.66, 2.54, 21.43], [-1.41, 1.66, 21.44]], "largest_force_eV_per_A": 0.04}, "run_times": ["structure search with the learned potential PET-MAD and D3 (54 atoms): 88 s on 16 vCPUs (AMD EPYC).", "r²SCAN+rVV10 relaxation of a slab in our DFT code, 3 runs (24 to 54 atoms): 51 to 327 s each on 16 vCPUs (Intel Xeon).", "r²SCAN+rVV10 single point of a slab in our DFT code, 3 runs (24 to 54 atoms): 20 to 149 s each on 16 vCPUs (Intel Xeon)."]}